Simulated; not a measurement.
{"formula": "PtGa", "space_group": "Pnma", "property": "Bader charges", "method": {"name": "r²SCAN, with Bader's analysis of the density", "program": "our DFT code", "known_error": "In our tests on over 100 crystals, our DFT code's and VASP's mean charges of an element differed by 0.01 e in the median, and by about 0.3 e at most, in perchlorates, where our DFT code's match a calculation with all the electrons."}, "notes": ["A Bader charge is not an oxidation state: in a salt it's usually smaller, and in an alloy it also counts how the atoms share the space.", "Our own script averages the atoms' charges, and gives any maximum of the density on a bond between two like atoms of a non-metal or metalloid to those atoms.", "Electrons between the atoms, as in an electride, count as an atom's unless the density has a maximum there.", "The values leave out spin–orbit coupling."], "structure": {"cell": {"a": 5.498, "b": 3.762, "c": 6.457}, "sites": [["Pt", "4c", 0.0063, 0.25, 0.2303], ["Ga", "4c", 0.2197, 0.25, 0.5842]], "relaxed_in": "r²SCAN", "starting_structure": "a calculated one from the Alexandria database"}, "values": {"mean_charges_e": {"Pt": -0.82, "Ga": 0.82}, "mean_basin_volumes_Å3": {"Pt": 21.1, "Ga": 12.3}}, "ground_state": {"method": "r²SCAN", "program": "our DFT code", "energy_above_hull_meV_per_atom": 0, "magnetic_order": "none"}, "run_times": {"this_property": ["Our DFT code, r²SCAN single point with Bader charges (8 atoms, 672 k-points): 49 s on 4 vCPUs (Intel Xeon)."]}}